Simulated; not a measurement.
{"fragment": "AlH(CH3)", "formula": "AlCH4", "covered_by": "Ti*, 25 in the cell, or 17.9 a nm²", "face": "Al₃Ti(110)", "about": "Part of a network of reactions for the thermal atomic layer deposition of Al3Ti on itself. The slab was cut from the crystal at rev-vdW-DF2's lattice (a = 3.833, c = 8.610 Å), and is 8.1 Å thick, with its lowest 57% of atoms held and Al outermost. In rev-vdW-DF2 it had the lowest surface energy of 23 endings of 9 low-index faces that aren't polar, each in its smallest cell, at chemical potentials midway between those of the film's equilibria with its two neighbouring solids. In rev-vdW-DF2's tests of this slab with Cl, CO and an adatom, a finer k-mesh than the energies' moved an energy of adsorption by up to 0.03 eV (1.9%), a wider cell (where the site was the same) by 0.007 eV (0.5%), and more held layers by 0.07 eV (4.5%), where the percentages are of those energies' mean size.", "method": "Plane-wave PAW DFT in our DFT code. rev-vdW-DF2 made the structures and vibrations, from starts that learned potentials proposed, and r²SCAN+rVV10, optB88-vdW and RPBE are single points on those structures. optB88-vdW is close kin to rev-vdW-DF2, so their agreement shows little. RPBE has no dispersion, so it binds large fragments too weakly, to the slab and to each other. A star marks what is adsorbed. Energies are electronic, with no zero-point energy unless they say so. PET-MAD ran with D3 dispersion. The slab is Al66Ti18, with its lowest 48 atoms held, in a cell of 1.40 nm² by 27.5 Å, with a dipole correction. Its k-mesh is 2×2 shifted for structures and 3×3 shifted for energies, which are extrapolated from a Gaussian smearing of 0.2 eV. Each energy had a search for lower electronic states. rev-vdW-DF2's also tested for a magnet, and the other methods have spin only where it found one. But r²SCAN+rVV10, which favours magnets, was tried with spin on this layer in any case. In a bond or a structure the slab's atoms are marked (s) and the layer's (l), and z is from the slab's highest atom under the layer alone. Atoms count as bonded within 1.22 times the sum of their covalent radii plus 0.1 Å, and hollows of different stacking aren't told apart. Wavenumbers are with the slab held still, so by the reduced mass the stretch of a bond to one of its atoms is too low, by up to about half where that atom is much the lighter. The layer is held still too, so the stretch of a heavy atom's bond to one of its light atoms can be several times too low. The layer serves as the surface. Its atoms stay near their places in the lowest arrangement found in which all touch the slab, and none of the slab's moves by over about 1.8 Å. Each energy is taken against that layer alone. Whatever the equation names is added to the whole layer. Whether such a layer would form, or last at a process's temperature, isn't tested here.", "the_layer_alone_in_rev-vdW-DF2": {"copies_by_their_bonds": {"Ti to 1 Al": 11, "Ti to 4 Al and 1 Ti": 6, "Ti to 5 Al": 6, "Ti to 2 Al": 2}, "contacts_of_bonding_length_between_copies": {"Ti–Ti": 77}, "it_rebuilds_the_face": "It moves atoms of the slab by up to about 1.1 Å."}, "known_errors": ["Against 9 binding energies of H, O and small molecules on Ru, Rh and Ir, derived from measurements, the mean absolute error was 0.33 eV (29% of the mean size) in rev-vdW-DF2, 0.49 (43%) in r²SCAN+rVV10, 0.33 (29%) in optB88-vdW and 0.29 (25%) in RPBE. In rev-vdW-DF2, all of them were too strong. RPBE's error is mostly that of NH₃ and two alkanes, which it binds too weakly or not at all. In rev-vdW-DF2, 7 differences between them of over 0.2 eV (0.61 on average) were 25% off, and 100% had the right sign. So rev-vdW-DF2 missed our pass mark (0.2 eV and 25%, with differences under 50% off and 85% right in sign). Trends between faces are barely tested. No measured case had a halogen, a precursor or a large ligand, or was on Mo or a compound.", "In all 26 whole reactions that were checked against tabulated enthalpies (of metal halides, carbonyls and RuO₄), all four methods put the way from the gaseous precursor to the film too far uphill, by a mean 1.6 to 1.9 eV a molecule (47% to 57% of the mean size). Their spread doesn't show this error, and how it's shared among the steps is unknown.", "That check is of clean faces. Among spectators only two values were checked, water's binding among O on Ru and CO's barrier to burning among O on Rh (with 0.44 of a layer, against the measured 0.5), and the mean absolute error was 0.18 eV (20% of the mean size) in rev-vdW-DF2, 0.33 (37%) in r²SCAN+rVV10, 0.18 (21%) in optB88-vdW and 0.27 (30%) in RPBE. These are too few for a pass.", "A lower arrangement may exist. A fragment that is no step's reactant has seldom had such a start.", "Of 161 random states and tops on covered faces, a search twice as long from another seed found one lower by over 0.1 eV for 29 (18%), by 1.12 eV at most, and only a higher one for 25. It found one for 1 of the 2 that had none.", "In 14 random cases with no spin in the narrower cells, VASP's r²SCAN+rVV10 gave the saddles' heights over their two ends within 0.008 eV of this program's on average (1.0% of their mean size), and 0.04 eV at worst."], "search": "The learned potential PET-MAD relaxed 40 starts, and then 16 changes to the lowest. Another learned potential relaxed the lowest again, with more starts. DFT relaxed 5 of the proposed structures.", "reaction": "Al(solid) + CH4(g) → AlH(CH3)*", "its_energy_eV": {"covered": {"rev-vdW-DF2": -2.3, "r²SCAN+rVV10": -2.4, "optB88-vdW": -2.32, "RPBE": -1.65, "range": "0.75 eV, 35% of their mean size (0.10 eV without RPBE)", "signs": "agree"}, "clean": {"rev-vdW-DF2": -0.17, "r²SCAN+rVV10": -0.22, "optB88-vdW": -0.26, "RPBE": 0.16}}, "rise_from_the_clean_face_eV": {"rev-vdW-DF2": -2.13, "r²SCAN+rVV10": -2.19, "optB88-vdW": -2.06, "RPBE": -1.81, "range": "0.38 eV, 19% of their mean size (0.13 eV without RPBE)", "signs": "agree"}, "in_rev-vdW-DF2": {"bonded": "Al to 7 Ti; C to 2 Ti; H to 2 Ti", "bonded_on_the_clean_face": "Al to 3 Al and 1 Ti; H to 1 Al", "bonds_to_the_slab_Å": {"Al1–Ti(l)": [2.63, 2.66, 2.69, 2.76, 2.88, 3.03, 3.13], "C2–Ti(l)": [2.48, 2.49], "H6–Ti(l)": [1.96, 2.0]}, "own_bonds_Å": {"Al1–C2": 2.16, "C2–H3": 1.12, "C2–H4": 1.11, "C2–H5": 1.12, "Al1–H6": 1.99}, "bader_charge_e": "not given, as its basins were doubtful", "work_function_eV": {"the_layer_alone": 3.64, "with_it": 3.57}, "wavenumbers_cm-1": "153 165 182 243 271 303 414 469 499 635 920 1056 1244 1298 1407 2693 2783 2909", "structure_Å": "Al1 0.00 0.00 2.67; C2 0.81 -1.57 3.93; H3 1.90 -1.80 4.05; H4 0.61 -0.93 4.81; H5 0.26 -2.51 4.18; H6 0.60 1.82 3.19; Ti(l) -0.23 -2.65 1.94; Ti(l) 2.19 -1.69 1.88; Ti(l) -0.70 2.44 1.86; Ti(l) -2.99 0.91 2.48; Ti(l) -1.62 -0.18 0.53; Ti(l) 1.02 0.11 0.25; Ti(l) 2.05 2.06 1.83"}, "doubts": ["Some of these results are doubtful; see the notes after them."], "notes_on_the_results": {"doubts": ["AlH(CH3)* had the program's warning on its electronic state: changed order, unconfirmed state.", "The layer alone had the program's warning on its electronic state: changed order."]}, "run_times": ["a search for a fragment's layers with the learned potential PET-MAD (114 atoms): 2,484 s on 16 vCPUs (AMD EPYC).", "anneals by molecular dynamics, and relaxations with a learned potential, and not DFT (109 atoms): 107 s on one shared H100.", "relaxations with a learned potential, and not DFT, 2 runs (109 to 115 atoms): 1 to 20 s each on one shared H100.", "rev-vdW-DF2 relaxation of a slab in our DFT code, 8 runs (109 to 115 atoms): 219 to 851 s each on 16 vCPUs (AMD EPYC, Intel Xeon).", "rev-vdW-DF2 single point on a slab in our DFT code, with a search for lower electronic states, 5 runs (109 to 115 atoms): 36 to 718 s each on 16 vCPUs (AMD EPYC, Intel Xeon).", "a search for a fragment's poses with the learned potential PET-MAD (115 atoms): 499 s on 16 vCPUs (AMD EPYC).", "r²SCAN+rVV10 single point on a slab in our DFT code, with a search for lower electronic states, 2 runs (109 to 115 atoms): 334 to 441 s each on 16 vCPUs (Intel Xeon).", "optB88-vdW single point on a slab in our DFT code, with a search for lower electronic states, 2 runs (109 to 115 atoms): 60 to 85 s each on 16 vCPUs (AMD EPYC, Intel Xeon).", "RPBE single point on a slab in our DFT code, with a search for lower electronic states, 2 runs (109 to 115 atoms): 115 to 184 s each on 16 vCPUs (AMD EPYC, Intel Xeon).", "r²SCAN+rVV10 single point on a slab in our DFT code, with a search for lower electronic states, 2 runs (109 to 115 atoms): 2,015 to 4,825 s each on 32 vCPUs (AMD EPYC, Intel Xeon).", "rev-vdW-DF2 force constants of an adsorbate by finite differences in our DFT code (115 atoms): 720 s on 16 vCPUs (AMD EPYC)."]}